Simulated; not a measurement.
{"formula": "GdAlO3", "space_group": "Pnma", "property": "the elastic constants, and the bulk, shear and Young's moduli", "method": {"name": "small strains, starting from the crystal as relaxed in r²SCAN", "program": "VASP 6.6.1", "run_in": "r²SCAN", "as_run": ["VASP strained the relaxed crystal, in r²SCAN."], "in_general": "The cell is strained slightly along each independent direction, its atoms are relaxed, and the elastic constants are read from the stresses, in the ground state's own method and magnetic order. The moduli are Hill's means for a dense polycrystal at 0 K. They say how a perfect crystal gives at first, and nothing of when it yields or breaks. Our DFT code, VASP or ABINIT gives the forces and stresses, and our own scripts fit the constants to them. Outside our DFT code they also relax the atoms, and they correct VASP's stress for its cutoff."}, "notes": ["VASP strained the relaxed crystal, in r²SCAN."], "caution": "Some of these results are doubtful; see the notes after them.", "values": {"bulk_modulus_in_GPa": null, "shear_modulus_in_GPa": null, "Young's_modulus_in_GPa": null}, "structure": {"cell": {"a": 5.305, "b": 7.441, "c": 5.245}, "sites": [["Gd", "4c", 0.0397, 0.25, 0.4911], ["Al", "4a", 0, 0, 0], ["O", "4c", 0.4849, 0.25, 0.5739], ["O", "8d", 0.2147, 0.5394, 0.7152]], "relaxed_in": "r²SCAN", "starting_structure": "a measured one from the Crystallography Open Database"}, "notes_on_the_results": {"notes": ["Stiffness: no reliable result. A strained cell lies 0.3 meV per atom lower than it would if its stress were linear in the strain, so the stresses give no reliable elastic constants. That can happen where a strain lets an open shell's orbitals or spins settle into another state, or where the crystal is near an instability.", "A linear fit to the stresses all the same gives, in GPa, C₁₁ = 353, C₁₂ = 148, C₁₃ = 143, C₂₂ = 351, C₂₃ = 151, C₃₃ = 394, C₄₄ = 148, C₅₅ = 104, C₆₆ = 161 (atoms relaxed under strains of about 1%, x along a and y in the plane of a and b). Hill's mean of those gives a bulk modulus of 220 GPa and a shear modulus of 124 GPa. These numbers may be far off, and don't count as results."]}, "run_times": {"this_calculation": ["The learned potential PET-OMat, finite-difference Hessian to precondition DFT's relaxation, 7 runs (20 atoms): 10 to 11 s each on 4 vCPUs (AMD EPYC), summing to 76 s.", "VASP, r²SCAN relaxation in a fixed cell for the elastic constants, 7 runs (20 atoms, 96 k-points, spin-polarised): from 12 min (2 steps) to 40 min (3 steps) on 16 vCPUs, summing to 3.5 h.", "Together these used 56 vCPU-hours."]}}